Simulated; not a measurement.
{"formula": "Rb2KPdF6", "space_group": "I4/m", "property": "altermagnetism and spin splitting", "method": {"name": "r²SCAN", "program": "dft", "known_error": "Its classing of a given order agreed with a second analysis for all 137 antiferromagnets in our tests, so it is as sure as the calculated order and structure."}, "notes": ["In the calculated order, spins are opposed in half of the Pd–Pd pairs at 6.16 Å and in half at 6.42 Å. The real crystal's pattern can be another.", "The remaining notes are on the crystal's structure and ground state.", "r²SCAN can choose the wrong magnetic order, or give one to a crystal that really has none."], "caution": "The crystal's structure or ground state is in some doubt; see the notes after the results.", "values": {"is_altermagnet": false, "largest_spin_moment_within_a_sphere_μB": 0.61}, "structure": {"cell": {"a": 6.156, "c": 9.451}, "sites": [["Rb", "4d", 0, 0.5, 0.25], ["K", "2a", 0, 0, 0], ["Pd", "2b", 0, 0, 0.5], ["F", "4e", 0, 0, 0.2681], ["F", "8h", 0.2213, 0.3458, 0]], "relaxed_in": "r²SCAN", "starting_structure": "a calculated one from the Alexandria database"}, "ground_state": {"method": "r²SCAN", "program": "dft", "energy_above_hull_meV_per_atom": 0, "magnetic_order": "antiferromagnetic"}, "notes_on_the_results": {"notes": ["It isn't an altermagnet, since a translation takes one spin's atoms to the other's, which makes the two spins' bands the same at every k-point. None of the orders that were searched is one.", "The remaining notes are on the crystal's structure and ground state.", "Without a U, the gap in r²SCAN of a compound with moments on an open d shell can be several times too narrow."]}}